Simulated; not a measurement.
{"formula": "SrAgSb", "space_group": "P6_3/mmc", "property": "Mössbauer parameters", "of": {"nucleus": "121Sb"}, "method": {"name": "r²SCAN+rVV10", "program": "dft", "known_error": "In our tests its isomer shifts missed 16 measured ones by 0.5 mm/s on average, and its quadrupole couplings missed 83 measured ones of various elements, three of them Sb's, by 10% in the median."}, "notes": ["The parameters are for atoms at rest. Velocities are for the γ ray of 37.13 keV. The coupling is eQVzz, for the ground level's tabulated quadrupole moment Q of −543 mb (Stone, IAEA, INDC(NDS)-0833, 2021).", "The isomer shift is against InSb, from the density at the nucleus by a straight line that is fitted to the measured shifts of 16 sites. In our tests that line put InSb itself at +0.47 mm/s, and not at zero. How well it ranks similar crystals hasn't been tested.", "Spin–orbit coupling is left out, which can move the gradients at and beside Sb. In our tests it moved some heavy elements' by next to nothing, and Bi's in Bi₂Se₃ by over half.", "The remaining notes are on the crystal's structure and ground state.", "With spin–orbit coupling a gap in r²SCAN+rVV10 is usually too narrow, so it needn't be nearer the real one than the gap without."], "caution": "The crystal's structure or ground state is in some doubt; see the notes after the results.", "values": {"sites": {"Sb": {"isomer_shift_mm_per_s": 1.71, "quadrupole_coupling_mm_per_s": 5.5, "Vzz_1e21_V_per_m2": -12.6, "asymmetry": 0, "Vzz_axis": "along c"}}}, "structure": {"cell": {"a": 4.762, "c": 8.562}, "sites": [["Sr", "2a", 0, 0, 0], ["Ag", "2c", "1/3", "2/3", 0.25], ["Sb", "2d", "1/3", "2/3", 0.75]], "relaxed_in": "r²SCAN+rVV10", "starting_structure": "a calculated one from the Open Quantum Materials Database"}, "ground_state": {"method": "r²SCAN+rVV10", "program": "dft", "energy_above_hull_meV_per_atom": 0, "magnetic_order": "none"}, "notes_on_the_results": {"notes": ["By Löwdin's projections, Sb's valence shell holds 1.51 s and 4.10 p electrons, of which the p orbital along the axis of Vzz holds 1.46 electrons, and the two across it 1.32 each on average. These counts move charge from anions to cations, so they compare only between sites with like neighbours, and to about 0.03 electron. In our tests an imbalance of under 0.2 electron followed the gradient poorly. In a few test crystals an s electron was worth about −19 mm/s of shift, and a p electron +1.", "The remaining notes are on the crystal's structure and ground state.", "The crystal's relaxation began in space group P6_3mc with 6 atoms in the primitive cell, and ended within 0.03 Å of the higher symmetry of space group P6_3/mmc.", "Learned potentials relaxed some other structures of this formula and put them higher, and DFT didn't calculate them, so one may still be lower.", "In r²SCAN+rVV10, a gap as narrow as this crystal's is often half the real one, or less."]}, "run_times": {"this_property": ["r²SCAN+rVV10 single point with electric field gradients (6 atoms, 320 k-points): 11 s on 4 vCPUs (AMD EPYC).", "r²SCAN+rVV10 single point (6 atoms, 320 k-points): 13 s on 4 vCPUs (AMD EPYC).", "Together these used 96 vCPU-seconds."]}}